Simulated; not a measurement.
{"defect": "a vacancy of N", "passivant": "O", "place": "2.1 Å into the amorphous Si₃N₄ from interface 1, Si(001) under Si₃N₄", "stack": "Si₃N₄ on Si(001)", "series": ["the passivants of one N vacancy (at N224, a vacancy of N) in a stack of Si₃N₄ on Si(001), by the passivant", "O at the N vacancy of amorphous Si₃N₄ in a stack of Si₃N₄ on Si(001), by its depth at interface 1, Si(001) under Si₃N₄"], "model": "The clean cell has 253 atoms and is 11.5 × 11.5 Å in the plane. It repeats 19 Å of Si and 10 Å of amorphous Si₃N₄, with no vacuum. In the plane the Si has r²SCAN's lattice constant (a = 5.444 Å). The film is one small network of about 2.9 g/cm³, which stands in for the glass. 12% of its atoms are H, which its band edges and permittivity leave out. The channel's atoms with one, two and three bonds to N number 1, 6 and 2 at interface 1, and 2, 5 and 3 at interface 2. The cell has one twofold N atom and one fourfold N atom. The cell is one of 48 networks that were annealed by switching bonds under a model of springs, with 18 H atoms on chosen sorts of site. The learned potential PET-MAD relaxed the lowest, and r²SCAN chose among eight for a low energy, a clean gap, a small field in the channel and a usual density. The cell was aged until 47 anneals and pushes with PET-MAD proposed nothing that r²SCAN put 0.01 eV lower. r²SCAN then relaxed its atoms and its period. A real interface has many local structures, and this is only one.", "method": "Plane-wave PAW DFT in our DFT code, with waves that fade out about a cutoff of 510 eV and end at 561, the one k-point (¼, ¼, ¼) and 0.01 eV of Gaussian smearing. The meta-GGA r²SCAN and the screened hybrid HSE06 each relaxed all the atoms, at a fixed lattice. The learned potential PET-MAD, which knows no charge, relaxed 70 starts of the bare defect and 52 with the passivant, and proposed their forms. Rough neutral single points, and then the relaxed states' orbitals, suggested which charges could be stable with the Fermi level between about -1.5 and 2.7 eV on HSE06's scale below. No charge past ±4 was tried, nor past ±2 in a cell that differs from the clean one only by an O atom or an added H. r²SCAN relaxed the likeliest forms, and any that were built by rule, with the charge +3, +1, 0 or −1 when bare and +1, 0 or −1 with the passivant. In each charge that the bare defect or the passivated one held, it also relaxed any new form among the lowest two that another learned potential found from those forms and 32 or more distortions. For the bare and the passivated defect that search had two rounds, whose starts and forms are counted together, repeats included. The second had more and other distortions, and handed up to twice as many forms to r²SCAN. The search also started again from lower forms that other searches of this cell had reached. The bare defect's new moves were then tried in the passivated cell too. HSE06 relaxed the lowest of them, and further starts. Each charge's lowest state was then solved again with a free spin and a search for lower electronic states. A charge counts only if it stays at the defect, and its periodic images are removed by this study's own solution of Komsa and Pasquarello's model for layered dielectrics. The single points are only of the charges that HSE06 holds. So small a cell can't show a shallow level. A layer's band edges are calculated apart, in the same functional on a k-mesh, and lined up by the potential at its inner atoms. They are the bulk material's, and lack a thin layer's confinement, though a monolayer's are those of the lone sheet. A crystal's have r²SCAN's shift from spin–orbit coupling, which nothing else has, and a glass's lie in the tails of its bands. No energy has vibrations or temperature.", "known_errors": "Against 10 measured activation energies of H₂'s reaction with dangling bonds and of the H's loss, with zero-point terms, HSE06 was 0.35 eV off on average (16% of their size). That missed our marks, but beat predicting no change between like cases. The others' mean misses were: HISS 0.36 eV (17%), r²SCAN 0.39 eV (18%). At the Si and Ge of a channel, its barriers counted from H₂ in the gas were on average 0.33 eV too low (21%), and its energies to free an H atom 0.48 eV too high (18%). Some of the measured barriers count from H₂ dissolved in the oxide, which could move that first error by 0.1 eV (6%) either way. Those are all in Si, SiGe, SiC or SiO₂, and no other material's, passivant's or step's energy was checked. r²SCAN's anharmonic X–H stretches were on average 2.6% from 12 measured ones, some of them on free surfaces. That failed our check, as it did no better between like cases than predicting no change. Against 10 measured levels of dangling bonds at Si and SiC under SiO₂, HSE06 was 0.58 eV off on average (28% of the gap). That failed our check, as it did no better between like cases than predicting no change. On Si its +1/0 levels were on average 0.31 eV too low (28%), and its 0/−1 levels 0.13 eV too high (12%). On SiC those of a C adatom over a second-layer C, which may not be the measured centre, were 2.01 eV too high (62%). Against 46 measured levels of main-group defects in bulk crystals, placed in the middle of such stacks' channels, HSE06 gave a value for 43, and was 0.13 eV off on average (7% of the gap). That missed our marks, but beat predicting no change between like cases. Against 24 measured levels of transition metals placed likewise, HSE06 was 0.18 eV off on average (13% of the gap). That passed our check. Against 9 measured levels in insulators, which are less surely assigned, HSE06 gave a value for 7, and was 0.54 eV off on average (8% of the insulator's calculated gap), mostly too low. That missed our marks, but beat predicting no change between like cases. Against 36 measured valence offsets at insulators, HSE06 was 0.73 eV off on average (36% of their size), mostly too low. That missed our marks, but beat predicting no change between like cases. HSE06's isotropic hyperfine couplings were a median of 22% from 9 measured ones. That missed our marks, but beat predicting no change between like cases. This stack's HSE06 barrier for holes from Si into amorphous Si₃N₄, as a mean over its interfaces, is 0.43 eV (23%) under the median of 5 laboratories' measurements. This stack's HSE06 barrier for electrons from the valence edge of Si into amorphous Si₃N₄, as a mean over its interfaces, is 0.20 eV (6%) under one laboratory's measurement. At the nitride's K centre (a dangling bond on Si with three N behind it), HSE06 had the neutral's spin on that Si, as measured, at 6 of 6 sites, and the measured negative U at 2 of 6 sites (with no value at 1). The mean of its two levels was 1.22 eV too low (27% of the gap). This is no independent check. A 4×4 k-mesh moved r²SCAN's formation energies of seven defects by up to 0.03 eV (about 1%) in a stack on Si that is 12 Å wide, and a Si vacancy's by 0.18 eV (about 5%) in one of 11 Å. The search for forms had one round unless the method says two, and it can miss a lower one, above all in a glass. After one round, a harder search put some charge over 0.1 eV lower in r²SCAN in 18 of 70 random defects, by 0.55 eV on average (19% of those formation energies) and up to 1.3. After two, a third round did so in 8 of 50 others, by 0.47 eV on average (23% of those formation energies) and up to 1.0. A state with fewer than two unpaired electrons had our DFT code's light search for lower electronic states, and its standard one lowered none of 180 such states. In 139 defects, VASP's r²SCAN levels on the same structures differed by 0.02 eV on average (0.8% of the first layer's HSE06 gap). In 73 cases drawn at random, a wider search from another seed found a passivated form over 0.1 eV lower in r²SCAN for 21, by up to 3.44 eV (74% of its binding energy). In 69 cases, VASP's r²SCAN binding energy on the same structures differed by 0.03 eV on average (0.5%).", "notes": ["At a level outside the gap of Si, one of the two charges would in time give its carrier to those bands. It stays at the defect here, since this thin cell's gap is wider or its own atoms hold it.", "Bare: In HSE06's charge +1, 0 and −1 the stack has rebonded well beyond the defect, and an atom over 5 Å away has moved by over 1 Å. Its energy and levels include that rearrangement.", "Bare: In HSE06's charge +1, 0 and −1 one of the stack's own H atoms has left its bond (N141–H142), which makes another defect. Its energy and levels include that reaction.", "Bare: The defect may have further levels in its own layer's wider gap, since a charge whose orbital lies in the bands of Si can't be kept on it here.", "With the passivant: In HSE06's charge +1 and −1 the stack has rebonded well beyond the defect, and an atom over 5 Å away has moved by over 1 Å. Its energy and levels include that rearrangement.", "With the passivant: In HSE06's charge +1 and −1 one of the stack's own H atoms has left its bond (N141–H142), which makes another defect. Its energy and levels include that reaction.", "With the passivant: The defect may have further levels in its own layer's wider gap, since a charge whose orbital lies in the bands of Si can't be kept on it here.", "Bare: In HSE06's charge +1, 0 and −1 the atoms that have moved or rebonded reach nearly or right across the cell, so that form may need its own periodic images. "], "conventions": "Edges, levels and orbitals count from each functional's own valence edge of Si, where that layer comes nearest to the bare defect. A built-in field makes that edge vary with depth, which moves any energy that changes the charge. A binding energy is what it takes to remove the passivant, and a reaction energy is negative where passivation gives energy off. An energy at an edge or at mid-gap has the Fermi level there in Si, and each defect in its lowest held charge. Atoms keep their numbers in the clean stack, added ones follow those, and z runs across the layers. Each near atom is at its periodic image nearest the defect, so a bond may cross the cell's edge. An IAO charge is an atom's charge in our DFT code's intrinsic atomic orbitals.", "band_edges_eV": {"HSE06": {"Si": {"valence": 0.0, "conduction": 1.13}, "amorphous Si₃N₄": {"valence": -1.46, "conduction": 2.98}}, "HISS": {"Si": {"valence": 0.0, "conduction": 1.41}, "amorphous Si₃N₄": {"valence": -1.74, "conduction": 3.54}}, "TASK": {"Si": {"valence": 0.0, "conduction": 1.0}, "amorphous Si₃N₄": {"valence": -1.36, "conduction": 3.15}}, "r²SCAN": {"Si": {"valence": 0.0, "conduction": 0.76}, "amorphous Si₃N₄": {"valence": -1.12, "conduction": 2.43}}, "G₀W₀ from HSE06, in the bulk crystal, on HSE06's scale, with no like correction to the defect's levels": {"known_error": "G₀W₀'s edges aren't shown to be better than the hybrids'. It has no vertex terms or vibrations, its gap of Si is 1.41 eV, or 26% over the 1.12 measured at room temperature, and a start from r²SCAN made seven crystals' gaps 6 to 15% narrower.", "Si": {"valence": -0.55, "conduction": 0.86}}}, "binding_energy_eV": {"against a free O atom": {"with both in charge +1": {"HSE06": 7.55, "HISS": 7.71, "r²SCAN": 7.85}, "with both in charge 0": {"HSE06": 6.08, "HISS": 6.28, "r²SCAN": 6.46}, "with both in charge −1": {"HSE06": 7.82, "HISS": 8.18, "r²SCAN": 8.13}, "at the valence edge": {"HSE06": 7.55, "HISS": 7.71, "r²SCAN": 7.85}, "at mid-gap": {"HSE06": 7.47, "HISS": 7.68, "r²SCAN": 7.58}, "at the conduction edge": {"HSE06": 7.75, "HISS": 8.03, "r²SCAN": 7.96}}}, "reaction_energy_at_mid-gap_eV": {"exchanging atoms with O₂ molecules": {"HSE06": -4.75, "HISS": -5.15, "r²SCAN": -4.75}, "from H₂O, giving off H₂": {"HSE06": -2.13, "HISS": -2.39, "r²SCAN": -2.27}}, "effect on the gap of Si": {"bare, it has a deep level in the gap; with the passivant, it has a deep level in the gap": ["HSE06", "HISS", "TASK", "r²SCAN"]}, "lowest_held_charges_as_the_Fermi_level_rises_through_that_gap": {"bare": {"HSE06": ["+1", "0"], "HISS": ["+1", "0"], "TASK": ["+1", "0"], "r²SCAN": ["+1", "0"]}, "passivated": {"HSE06": ["+1", "−1"], "HISS": ["+1", "−1"], "TASK": ["+1", "−1"], "r²SCAN": ["+1", "−1"]}}, "charge_transition_levels_eV": {"bare": {"+1/0": {"HSE06": 0.47, "HISS": 0.67, "TASK": 0.11, "r²SCAN": 0.11}, "0/−1": {"HSE06": 1.2, "HISS": 1.55, "TASK": 1.06, "r²SCAN": 0.94}}, "passivated": {"+1/0, which are never the lowest together in HSE06": {"HSE06": 1.95, "HISS": 2.1, "TASK": 1.72, "r²SCAN": 1.5}, "+1/−1": {"HSE06": 0.7, "HISS": 0.88, "TASK": 0.44, "r²SCAN": 0.38}, "0/−1, which are never the lowest together in HSE06": {"HSE06": -0.54, "HISS": -0.34, "TASK": -0.83, "r²SCAN": -0.74}}}, "agreement_of_the_functionals": {"spread_of_the_binding_energy_at_mid-gap": "0.21 eV, or 3% of HSE06's binding energy", "all_give_the_reaction_with_the_elements_one_sign": true}, "bare_at_mid-gap_in_HSE06": [{"charge": "0", "net_spin_moment_mu_B": 1, "atoms": [{"atom": "Si163", "bonds_angstrom": {"N143": 1.733, "N245": 1.75, "N222": 1.775}, "bond_angles_degrees": [109.3, 110.1, 112.3], "iao_charge": 1.08, "iao_charge_in_the_clean_stack": 1.45}, {"atom": "Si191", "bonds_angstrom": {"N208": 1.692, "N242": 1.715, "N248": 1.795, "Si158": 2.429}, "bond_angles_degrees": [104.5, 106.7, 106.8, 109.4, 113.1, 116.0], "iao_charge": 1.14, "iao_charge_in_the_clean_stack": 1.47}, {"atom": "Si192", "bonds_angstrom": {"N206": 1.705, "N141": 1.739, "N242": 1.744, "N200": 1.759}, "bond_angles_degrees": [91.7, 94.4, 109.5, 115.3, 115.9, 125.8], "iao_charge": 1.48, "iao_charge_in_the_clean_stack": 1.47}, {"atom": "Si121", "bonds_angstrom": {"H122": 1.48, "N218": 1.691, "N238": 1.742, "N201": 1.754}, "bond_angles_degrees": [94.9, 103.0, 111.5, 113.6, 115.4, 118.9], "iao_charge": 1.22, "iao_charge_in_the_clean_stack": 1.25}, {"atom": "N228", "bonds_angstrom": {"Si182": 1.688, "Si184": 1.696, "Si171": 1.901}, "bond_angles_degrees": [94.8, 125.9, 132.4], "iao_charge": -1.14, "iao_charge_in_the_clean_stack": -1.14}, {"atom": "N141", "bonds_angstrom": {"Si190": 1.669, "Si192": 1.739, "Si171": 1.793}, "bond_angles_degrees": [94.6, 117.3, 145.7], "iao_charge": -1.16, "iao_charge_in_the_clean_stack": -1.03}, {"atom": "H142", "bonds_angstrom": {"N242": 1.014}, "iao_charge": 0.31, "iao_charge_in_the_clean_stack": 0.31}, {"atom": "Si158", "bonds_angstrom": {"N133": 1.721, "N227": 1.788, "Si117": 2.413, "Si191": 2.429}, "bond_angles_degrees": [89.0, 96.2, 98.3, 112.1, 127.9, 135.8], "iao_charge": 0.77, "iao_charge_in_the_clean_stack": 1.19}], "distances_across_the_defect_angstrom": {"Si191–Si192": 3.37, "Si163–Si191": 3.5, "Si163–Si192": 4.22}, "new_bonds_angstrom": {"Si121–N238": 1.74, "N141–Si192": 1.74, "H142–N242": 1.01, "N147–Si190": 1.91, "Si158–Si191": 2.43, "Si171–N228": 1.9}, "broken_bonds_angstrom": {"Si121–N228": 3.06, "N141–H142": 2.17, "Si158–N238": 3.8, "Si190–N242": 3.26}, "largest_move_of_a_host_atom_angstrom": {"within 5 Å": 2.17, "beyond": 1.89}, "hirshfeld_spins": {"Si163": 0.53, "N222": 0.08}, "hyperfine_couplings_MHz": [{"atom": "Si163", "isotope": "Si-29", "isotropic": -824.9, "principal_values": [-940.3, -767.8, -766.7]}, {"atom": "N245", "isotope": "N-14", "isotropic": 31.7, "principal_values": [28.7, 28.9, 37.6]}, {"atom": "N143", "isotope": "N-14", "isotropic": 23.7, "principal_values": [21.2, 21.6, 28.4]}, {"atom": "N222", "isotope": "N-14", "isotropic": 12.3, "principal_values": [7.7, 8.0, 21.1]}], "localised_orbitals": [{"eV": -0.3, "spin": "up", "filling": 1.0, "share_on_the_near_atoms": 0.5, "largest_shares": {"Si163": 0.27, "N222": 0.06, "N245": 0.04}}], "included_correction_for_periodic_images_eV": -0.02}], "passivated_in_HSE06": [{"charge": "+1", "net_spin_moment_mu_B": 0, "atoms": [{"atom": "O254", "bonds_angstrom": {"Si163": 1.617, "Si191": 1.645}, "bond_angles_degrees": [110.9], "iao_charge": -0.92}, {"atom": "Si121", "bonds_angstrom": {"H122": 1.482, "N218": 1.687, "N238": 1.745, "N201": 1.745}, "bond_angles_degrees": [96.1, 102.7, 110.9, 113.2, 115.5, 119.0], "iao_charge": 1.23, "iao_charge_in_the_clean_stack": 1.25}, {"atom": "N228", "bonds_angstrom": {"Si182": 1.68, "Si184": 1.688, "Si171": 1.891}, "bond_angles_degrees": [95.8, 126.8, 131.6], "iao_charge": -1.14, "iao_charge_in_the_clean_stack": -1.14}, {"atom": "N141", "bonds_angstrom": {"Si190": 1.662, "Si192": 1.726, "Si171": 1.789}, "bond_angles_degrees": [92.9, 117.8, 147.5], "iao_charge": -1.16, "iao_charge_in_the_clean_stack": -1.03}, {"atom": "H142", "bonds_angstrom": {"N242": 1.008}, "iao_charge": 0.31, "iao_charge_in_the_clean_stack": 0.31}, {"atom": "Si158", "bonds_angstrom": {"N133": 1.653, "N227": 1.742, "Si117": 2.387}, "bond_angles_degrees": [96.2, 103.2, 158.4], "iao_charge": 1.03, "iao_charge_in_the_clean_stack": 1.19}, {"atom": "N238", "bonds_angstrom": {"Si118": 1.738, "Si121": 1.745, "Si184": 1.784}, "bond_angles_degrees": [103.7, 109.0, 147.1], "iao_charge": -1.11, "iao_charge_in_the_clean_stack": -1.14}, {"atom": "Si190", "bonds_angstrom": {"N141": 1.662, "N253": 1.716, "N149": 1.752, "N147": 1.898}, "bond_angles_degrees": [85.7, 104.7, 109.5, 109.8, 117.0, 125.4], "iao_charge": 1.49, "iao_charge_in_the_clean_stack": 1.5}], "new_bonds_angstrom": {"Si121–N238": 1.74, "N141–Si192": 1.73, "H142–N242": 1.01, "N147–Si190": 1.9, "Si163–O254": 1.62, "Si171–N228": 1.89, "Si191–O254": 1.65}, "broken_bonds_angstrom": {"Si121–N228": 3.05, "N141–H142": 2.49, "Si158–N238": 3.36, "Si190–N242": 3.3}, "largest_move_of_a_host_atom_angstrom": {"within 5 Å": 2.64, "beyond": 1.98}, "included_correction_for_periodic_images_eV": 0.05, "near_atoms_angstrom": {"O254": [-0.16, 0.25, -0.78], "Si191": [1.18, -0.7, -0.86], "Si163": [0.23, 1.81, -0.88], "N242": [0.84, -1.89, 0.27], "Si192": [-0.25, -1.76, 1.62], "N143": [0.65, 2.27, 0.72], "N208": [2.59, 0.1, -0.31], "N206": [-1.86, -1.27, 1.45], "N230": [-2.05, 1.7, 0.94], "N248": [1.25, -0.92, -2.59], "H142": [1.28, -2.79, 0.22], "Si177": [-2.48, 0.26, 1.89], "N222": [1.59, 1.89, -2.0], "N245": [-1.16, 2.66, -1.45], "N200": [0.41, -1.09, 3.1], "Si166": [-0.77, 2.92, 1.38], "Si114": [1.12, 0.75, -3.31], "Si181": [-2.66, 2.42, -0.51], "N141": [-0.64, -3.44, 1.67], "Si171": [-2.37, -3.14, 1.3], "Si190": [0.5, -4.49, 2.26], "N218": [-3.38, 3.94, 0.04], "N253": [1.34, -3.74, 3.56], "N228": [-2.51, -4.76, 0.33], "Si184": [-3.54, -4.15, -0.87], "N149": [1.65, -5.15, 1.12], "Si158": [4.4, -3.01, -1.62], "Si182": [-2.36, 5.19, 0.8], "N227": [3.98, -4.28, -0.51], "N201": [-2.44, 5.04, -2.06], "Si117": [4.48, -1.79, -3.67], "N133": [-5.73, -2.43, -1.01], "Si121": [-3.99, 4.71, -1.33], "N147": [-0.41, -5.48, 3.6], "H122": [-5.0, 3.93, -2.1], "N238": [-4.84, -5.36, -0.97], "Si118": [5.0, -5.67, -0.98]}}, {"charge": "0", "net_spin_moment_mu_B": 1, "atoms": [{"atom": "O254", "bonds_angstrom": {"Si163": 1.636, "Si192": 1.662}, "bond_angles_degrees": [145.4], "iao_charge": -0.89}, {"atom": "Si191", "bonds_angstrom": {"N208": 1.731, "N242": 1.781, "N248": 1.81}, "bond_angles_degrees": [108.3, 109.7, 125.4], "iao_charge": 1.09, "iao_charge_in_the_clean_stack": 1.47}], "new_bonds_angstrom": {"Si163–O254": 1.64, "Si192–O254": 1.66}, "largest_move_of_a_host_atom_angstrom": {"within 5 Å": 0.65, "beyond": 0.05}, "hirshfeld_spins": {"Si191": 0.5, "N248": 0.07}, "hyperfine_couplings_MHz": [{"atom": "Si191", "isotope": "Si-29", "isotropic": -776.0, "principal_values": [-881.7, -724.0, -722.2]}, {"atom": "N248", "isotope": "N-14", "isotropic": 41.4, "principal_values": [38.2, 38.5, 47.5]}, {"atom": "N242", "isotope": "N-14", "isotropic": 37.5, "principal_values": [35.0, 35.4, 42.1]}, {"atom": "N208", "isotope": "N-14", "isotropic": 23.8, "principal_values": [20.6, 20.8, 30.0]}], "included_correction_for_periodic_images_eV": 0.0}, {"charge": "−1", "net_spin_moment_mu_B": 0, "atoms": [{"atom": "O254", "bonds_angstrom": {"Si163": 1.632, "Si192": 1.734}, "bond_angles_degrees": [146.4], "iao_charge": -0.9}, {"atom": "Si121", "bonds_angstrom": {"H122": 1.48, "N218": 1.684, "N201": 1.754, "N238": 1.766}, "bond_angles_degrees": [96.2, 101.6, 108.9, 116.0, 116.7, 117.9], "iao_charge": 1.22, "iao_charge_in_the_clean_stack": 1.25}, {"atom": "N228", "bonds_angstrom": {"H142": 1.017, "Si184": 1.678, "Si182": 1.684}, "bond_angles_degrees": [114.4, 115.3, 128.4], "iao_charge": -1.08, "iao_charge_in_the_clean_stack": -1.14}, {"atom": "N141", "bonds_angstrom": {"Si171": 1.709, "Si190": 1.72, "Si192": 1.91}, "bond_angles_degrees": [89.8, 91.8, 162.3], "iao_charge": -1.15, "iao_charge_in_the_clean_stack": -1.03}, {"atom": "H142", "bonds_angstrom": {"N228": 1.017}, "iao_charge": 0.31, "iao_charge_in_the_clean_stack": 0.31}, {"atom": "Si158", "bonds_angstrom": {"N133": 1.706, "N227": 1.741, "Si117": 2.378, "Si191": 2.392}, "bond_angles_degrees": [91.9, 104.4, 106.4, 110.3, 110.9, 130.9], "iao_charge": 0.77, "iao_charge_in_the_clean_stack": 1.19}, {"atom": "N238", "bonds_angstrom": {"Si118": 1.752, "Si184": 1.76, "Si121": 1.766}, "bond_angles_degrees": [107.2, 109.8, 141.6], "iao_charge": -1.1, "iao_charge_in_the_clean_stack": -1.14}], "new_bonds_angstrom": {"Si121–N238": 1.77, "N141–Si192": 1.91, "H142–N228": 1.02, "Si158–Si191": 2.39, "Si163–O254": 1.63, "Si192–O254": 1.73}, "broken_bonds_angstrom": {"Si121–N228": 2.89, "N141–H142": 1.88, "Si158–N238": 3.86}, "largest_move_of_a_host_atom_angstrom": {"within 5 Å": 1.35, "beyond": 1.34}, "included_correction_for_periodic_images_eV": 0.09}], "higher_forms_with_the_passivant": {"charge +1": {"HSE06": [{"eV_higher": 0.4, "net_spin_moment_mu_B": 0, "new_bonds_angstrom": {"Si163–O254": 1.73, "Si191–O254": 1.77, "Si192–O254": 1.8}}], "r²SCAN": [{"eV_higher": 0.39, "net_spin_moment_mu_B": 0, "new_bonds_angstrom": {"Si163–O254": 1.73, "Si191–O254": 1.78, "Si192–O254": 1.8}}, {"eV_higher": 1.74, "net_spin_moment_mu_B": 0, "new_bonds_angstrom": {"N127–Si163": 2.1, "Si191–O254": 1.67, "Si192–O254": 1.65}}]}, "charge 0": {"r²SCAN": [{"eV_higher": 0.27, "net_spin_moment_mu_B": 1, "new_bonds_angstrom": {"Si163–O254": 1.64, "Si191–O254": 1.69}}, {"eV_higher": 0.89, "net_spin_moment_mu_B": 1, "new_bonds_angstrom": {"Si163–O254": 1.63, "Si191–O254": 1.67}}]}, "charge −1": {"r²SCAN": [{"eV_higher": 0.07, "net_spin_moment_mu_B": 0, "new_bonds_angstrom": {"Si121–N238": 1.77, "H142–N228": 1.06, "Si158–Si191": 2.43, "Si163–O254": 1.63, "Si192–O254": 1.67}, "broken_bonds_angstrom": {"Si121–N228": 2.8, "N141–H142": 1.55, "Si158–N238": 3.86}}, {"eV_higher": 0.8, "net_spin_moment_mu_B": 0, "new_bonds_angstrom": {"Si114–O254": 1.79, "Si121–N238": 1.74, "N141–Si192": 1.74, "H142–N242": 1.02, "N147–Si190": 1.92, "Si158–Si191": 2.39, "Si163–O254": 1.6, "Si171–N228": 1.89}, "broken_bonds_angstrom": {"Si121–N228": 3.04, "N141–H142": 2.19, "Si158–N238": 3.76, "Si190–N242": 3.22}}, {"eV_higher": 1.39, "net_spin_moment_mu_B": 0, "new_bonds_angstrom": {"Si121–N238": 1.75, "N141–Si192": 1.9, "H142–N242": 1.01, "N147–Si190": 1.95, "Si158–Si191": 2.38, "Si163–O254": 1.61, "Si171–N228": 2.03, "Si192–O254": 1.87}, "broken_bonds_angstrom": {"Si121–N228": 3.07, "N141–H142": 2.22, "Si158–N238": 3.8, "Si190–N242": 3.0}}, {"eV_higher": 2.74, "net_spin_moment_mu_B": 0, "new_bonds_angstrom": {"Si163–O254": 1.63, "Si191–O254": 1.69}}]}}, "run_times": ["r²SCAN relaxation in our DFT code, 11 runs (252 to 253 atoms): 48 to 544 s each on 16 vCPUs (AMD EPYC, Intel Xeon).", "search of the defect's forms with the learned potential PET-MAD, 5 runs (252 to 253 atoms): 294 to 625 s each on 16 vCPUs (AMD EPYC).", "r²SCAN single point with a search for lower states in our DFT code (253 atoms): 81 s on 16 vCPUs (AMD EPYC).", "r²SCAN rough single points on the proposed forms in our DFT code, 7 runs (252 to 253 atoms): 37 to 190 s each on 16 vCPUs (AMD EPYC, AMD EPYC 9755, AMD EPYC 9R45, Intel Xeon, Intel Xeon 6975P-C).", "relaxations with a learned potential, and not DFT, 15 runs (252 to 253 atoms): 7 to 19 s each on one shared H100.", "r²SCAN relaxation in our DFT code, 34 runs (252 to 253 atoms): 10 to 24 s each on one H100.", "r²SCAN single point with a search for lower states in our DFT code, 11 runs (252 to 253 atoms): 10 to 24 s each on one H100.", "HSE06 relaxation in our DFT code (253 atoms): 280 s on 16 vCPUs (AMD EPYC).", "HSE06 single point with a search for lower states in our DFT code (253 atoms): 389 s on 32 vCPUs (AMD EPYC).", "HSE06 relaxation in our DFT code, 10 runs (252 to 253 atoms): 12 to 29 s each on one H100.", "HSE06 single point with a search for lower states in our DFT code, 10 runs (252 to 253 atoms): 29 to 49 s each on one H100.", "HISS single point with a search for lower states in our DFT code, 6 runs (252 to 253 atoms): 46 to 58 s each on one H100.", "HISS single point with a search for lower states in our DFT code (253 atoms): 376 s on 32 vCPUs (AMD EPYC).", "TASK single point with a search for lower states in our DFT code, 6 runs (252 to 253 atoms): 11 to 28 s each on one H100.", "TASK single point with a search for lower states in our DFT code (253 atoms): 80 s on 16 vCPUs (AMD EPYC)."]}